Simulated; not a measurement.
{"formula": "AgAuSe", "space_group": "Cc", "property": "orbital make-up of the electronic states", "method": {"name": "r²SCAN+rVV10, with Löwdin's projections of the states", "program": "our DFT code", "known_error": "In our tests on 61 crystals, our DFT code and VASP agreed within 0.05 eV on a centre and 1 point on a share nine times in ten, but another choice of orbitals often changes a share by 10 to 60% of itself, and typically moves a centre by 0.1 eV, or by 0.3 for an early metal's d and 0.7 for a metal's p."}, "notes": ["Our DFT code projects the states on free atoms' orbitals, made orthogonal by Löwdin's method, and our own script averages over energy, so counts and shares are approximate.", "A shell's centre is the mean energy of the middle 80% of its filled states, over all its element's atoms, and its marks are the means around their 10% and 90% points. Its count includes its share of the bonds, so a formally empty shell has one too.", "Energies are from the valence-band top, and states are counted down to −12 eV, or −17 for Se 4p. A shell may have gaps between its marks, so its centre is a mean and needn't be a level. Weight in a distant band can pull a mark far out, and the centre too.", "The shares of the highest filled and the lowest empty state are means over any states that are degenerate with them. Those within 0.3 eV can differ, since a flatter band nearby can outweigh that state.", "These states are calculated without spin–orbit coupling, which would split Au 5d and Se 4p.", "The remaining notes are on the crystal's structure and ground state.", "r²SCAN+rVV10 puts Cu's and Ag's filled d levels too high, so such a compound's gap is typically 0.6 to 1.1 eV too narrow, and can close."], "caution": "Some of these results are doubtful; see the notes after them.", "structure": {"cell": {"a": 8.427, "b": 5.039, "c": 7.043, "beta": 97.39}, "sites": [["Ag", "4a", 0, 0.2031, 0], ["Au", "4a", 0.198, 0.4975, 0.285], ["Se", "4a", 0.2122, 0.1683, 0.5394]], "relaxed_in": "r²SCAN+rVV10", "starting_structure": "a calculated one from the Alexandria database"}, "values": {"filled_shells": {"Ag 4d": {"electrons_per_atom": 9.9, "centre_eV": -3.44, "lower_mark_eV": -4.6, "upper_mark_eV": -2.0}, "Au 5d": {"electrons_per_atom": 9.6, "centre_eV": -3.45, "lower_mark_eV": -5.1, "upper_mark_eV": -1.8}, "Se 4p": {"electrons_per_atom": 4.7, "centre_eV": -3.07, "lower_mark_eV": -5.9, "upper_mark_eV": -0.5}}, "shares_within_0.3_eV_of_the_valence_band_top_percent": {"Se 4p": 48, "Ag 4d": 20, "Au 5d": 19, "the rest": 13}, "shares_within_0.3_eV_of_the_conduction_band_bottom_percent": {"Se 4p": 9, "Au 5d": 9, "Ag 4d": 2, "the rest": 80}, "shares_of_the_highest_filled_state_percent": {"Se 4p": 52, "Ag 4d": 20, "Au 5d": 16, "the rest": 11}, "shares_of_the_lowest_empty_state_percent": {"Au 5d": 11, "Se 4p": 6, "Ag 4d": 2, "the rest": 81}}, "ground_state": {"method": "r²SCAN+rVV10", "program": "our DFT code", "energy_above_hull_meV_per_atom": 78, "magnetic_order": "none"}, "notes_on_the_results": {"notes": ["The rest of the states lies in shells that aren't named, such as most elements' outer s, or in no orbital, as between the atoms. At the conduction-band bottom it is so large that the named shells are a poor description. Most metals' empty p shells aren't projected on, so their neighbours' counts and shares take in part of that weight.", "The remaining notes are on the crystal's structure and ground state.", "Another structure of this formula, one from Alexandria in space group C2/m, lies 57 meV per atom below the crystal."]}, "run_times": {"this_property": ["Our DFT code, r²SCAN+rVV10 single point with density of states (6 atoms, 144 k-points, 1,352-point k-mesh for the density of states): 33 s on 16 vCPUs (AMD EPYC)."]}}